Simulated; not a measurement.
{"formula": "Ba2HfSe2S2", "space_group": "I4/mmm", "property": "point defect", "of": {"defect": "S vacancy"}, "method": {"name": "DD-RSH-CAM supercell at one k-point, with the atoms held where r²SCAN+rVV10 left them after a search in PBEsol, and corrected for its size", "program": "VASP 6.6.1, with our DFT code for the band gap and the permittivities, and pydefect 0.10.1 for the correction", "known_error": "Seven anion vacancies' levels were 0.2 eV from measured ones on average."}, "notes": ["Charges from +2 to 0 were calculated, in a supercell of 56 atoms whose images lie 9.9 Å apart. There, at one mean-value k-point, away from Γ, VASP relaxed six defect structures with PBEsol, and then, with r²SCAN+rVV10, the best at each charge that the defect held. A relaxation stops, often at its first step in the second functional, once it is predicted to gain under 4 meV more in the first or 8 meV in the second, and that gain is counted. One that runs out of steps may have up to 50 meV left. The size correction (after Kumagai and Oba) uses a static permittivity of 17 to 30 by axis.", "The remaining notes are on the crystal's structure and ground state.", "With spin–orbit coupling a gap in r²SCAN+rVV10 is usually too narrow, so it needn't be nearer the real one than the gap without."], "caution": "Some of these results are doubtful; see the notes after them.", "values": {"host_band_gap_eV": 1.74, "stable_charges": [2, 1, 0], "further_charges_may_be_stable": true, "transition_levels": [{"charges": "+2/+1", "above_valence_band_eV": null, "below_conduction_band_eV": null}, {"charges": "+1/0", "above_valence_band_eV": null, "below_conduction_band_eV": null}]}, "structure": {"cell": {"a": 4.939, "c": 16.352}, "sites": [["Ba", "4e", 0, 0, 0.3611], ["Hf", "2a", 0, 0, 0], ["Se", "4e", 0, 0, 0.1644], ["S", "4c", 0, 0.5, 0]], "relaxed_in": "r²SCAN+rVV10", "starting_structure": "a calculated one from the Alexandria database"}, "ground_state": {"method": "r²SCAN+rVV10", "program": "our DFT code", "energy_above_hull_meV_per_atom": 0, "magnetic_order": "none"}, "notes_on_the_results": {"notes": ["VASP then ran DD-RSH-CAM on two of the defect's structures and on the perfect cell, with the atoms held. Those are the states that were stable in r²SCAN or might become so, and the hybrid hasn't tested any other charge. The valence-band top is the perfect cell's highest level, moved by r²SCAN's step from its k-point to the true top, and the gap of 1.7 eV is DD-RSH-CAM's by our DFT code. These values leave out spin–orbit coupling, which narrows the ground state's gap by 0.11 eV. DD-RSH-CAM's share of exact exchange falls from 100% at short range to 15% at long range, which is the inverse of the crystal's electronic permittivity, and is half way between at 0.4 Å. Where a band edge is made of d levels whose shell isn't full, DD-RSH-CAM's gap can be far too wide: by 1 to 3 eV in the monoxides from MnO to NiO (Liu et al., 2020, J. Phys.: Condens. Matter 32, 015502). In our tests it is 0.7 eV too wide in TiO₂, whose shell is empty, and in LiCoO₂, whose cobalt has no moment, it is 6.5 eV where HSE06 gives 4.2.", "A carrier that is widely spread in r²SCAN isn't shown to be localised in the hybrid. In so small a cell its exchange with itself and the size correction then make its level too deep, so that isn't settled.", "As the Fermi level rises through the gap, the defect's charge goes from +2 to +1, then 0. (+2/+1) isn't settled, and came out 1.65 eV above the valence-band top and 0.09 eV below the conduction-band bottom. (+1/0) isn't settled: at a charge of 0, a further electron may well be held like the one before it, but this method can't show by how much. It isn't known whether the defect can turn negative.", "Counting from the valence-band top, the study from r²SCAN+rVV10's energies, in HSE06's gap of 1.4 eV, has (+2/+1) shallow, about 0.025 eV from the conduction-band bottom by a hydrogen-like model; (+1/0) shallow, under 0.01 eV from the conduction-band bottom by a hydrogen-like model.", "At a charge of +2, its 2 nearest Hf (at first 2.47 Å away) move about 0.1 Å outwards. At a charge of +1, with one unpaired electron and 84% of the atoms' spin on four Hf, its 2 nearest Hf (at first 2.47 Å away) move about 0.1 Å outwards.", "The remaining notes are on the crystal's structure and ground state.", "At its size, the gap in r²SCAN+rVV10 is typically 20 to 40% too narrow, by our tests, and can be under half the real one."]}, "run_times": {"this_property": ["Our DFT code, r²SCAN DFPT permittivity and Born charges with their ground state (7 atoms, 147 k-points, further k-points of its own for the field's response): 23 s on 16 vCPUs (AMD EPYC).", "Our DFT code, RPA@r²SCAN dielectric matrix at one q-point with its ground state (7 atoms, 9 k-points, 832 empty bands, 150 eV screening cutoff): 9 s on 16 vCPUs (AMD EPYC).", "Our DFT code, DD-RSH-CAM single point (7 atoms, 72 k-points): 25 s on 16 vCPUs (AMD EPYC).", "Our DFT code, DD-RSH-CAM's screened stand-in single point with band energies (7 atoms, 72 k-points, bands at 1 k-point): 66 s on 16 vCPUs (Intel Xeon).", "Our DFT code, r²SCAN single point, 2 runs (7 atoms): 9 s (75 k-points) and 11 s (243 k-points) on 4 vCPUs (AMD EPYC).", "Our DFT code, r²SCAN single point with band energies, 2 runs (7 atoms, 147 k-points): 10 s (bands at 7 k-points) and 16 s (bands at 65 k-points) on 4 vCPUs (AMD EPYC).", "Our DFT code, HSE06 single point with band energies (7 atoms, 72 k-points, bands at 1 k-point): 33 s on 16 vCPUs (AMD EPYC).", "Our DFT code, r²SCAN single point with band energies (7 atoms, 147 k-points, bands at 4 k-points): 15 s on 4 vCPUs (Intel Xeon).", "Our DFT code, r²SCAN DFPT Γ-point phonons, permittivity and Born charges with their ground state (7 atoms, 147 k-points, further k-points of its own for the field's response): 24 s on 16 vCPUs (AMD EPYC).", "pydefect, finite-size charge corrections, 8 runs: 2 to 3 s each on 4 vCPUs, summing to 18 s.", "Its runs, timed or not, include those on the perfect crystal, and the semilocal search for the defect's structures."]}}